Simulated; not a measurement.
{"title": "The resistivity that dilute Ti adds to RuAl", "method": "Plane-wave PAW DFT in our DFT code, at 570 eV with a Fermi–Dirac smearing of 0.1 eV. In a small cell of 64 sites, r²SCAN relaxed each defect from one or more shaken starts with no symmetry, and the lowest end was searched for lower electronic and magnetic states in each functional but LAK, which is run without spin, and only where r²SCAN finds no moment. A moment that gains under 0.01 eV is dropped. That form, and up to two within 0.2 eV of it, were then relaxed with their symmetry held in a large cell of 216 sites at the crystal's own lattice, which chose between them. The resistivity is that of a lone defect in the infinite metal, to all orders in the large cell's self-consistent potential (on 4×4×4 k-points), and is averaged over its equivalent sites and orientations. One at.% is one defect for each 100 of the crystal's atoms. PBEsol, RPBE and LAK take the same structure, scaled to their own volume of the crystal. It's the cold, dilute limit, with no phonons, clusters or Kondo effect, and with no spin–orbit coupling unless that is named.", "our tests": "In our r²SCAN tests on about ten symmetric defects in six good metals, a denser mesh or a smearing of 0.04 eV changed the resistivity by at most 2%, and a cell of half the size by at most 4% (or 5% for one very weak scatterer). On 28 impurities' places, about twice as many fresh starts of the same kinds found nothing lower by more than about 0.01 eV, but other kinds of start often did. The functionals' spread is no bound on the error. Where H, B, C, N, O, F, P, S, Cl or Ar stands for a host atom, it was also searched from farther off that site. That found a lower form or pair at about one site in five, as their records say. Other guests had that search only in a few roomy hosts. About 600 of the searched sites also had a wider search in VASP, which led to a still lower form or pair at about 4% of them, so some of the rest probably have one too.", "lab check": "This method passed its lab check on elemental metals. The main method differed from the measured residual resistivities of 67 solutes and vacancies, in 12 elemental metals, by 30% on average, where our limit for passing is 35%. The 6 vacancies were off by a factor of 1.6 on average (5 too high), and the 12 solutes in cobalt by a factor of 1.6 on average (11 too low). The worst was a magnetic solute, too low by a factor of 4.9 in r²SCAN, but within a quarter in three other functionals. The main method differed from 6 less certain values, among them Ru's only two, by a factor of 2.3 on average. We found no measurement for Rh, Ir or a compound.", "host": {"formula": "RuAl", "structure": "CsCl type", "space group": "Pm-3m (221)", "a, b and c in r²SCAN, Å": [2.984, 2.984, 2.984]}, "defects": [{"defect": "Ti on the Ru site", "the added resistivity in the dilute limit, in µΩ·cm per at.%, as a mean over directions": {"r²SCAN": 7.31, "PBEsol": 7.78, "RPBE": 7.78, "LAK": 7.35}, "the methods' range, as % of their mean": 6, "that resistivity from the small cell, in r²SCAN": {"relaxed": 6.16, "with the host's atoms left on their sites": 5.04}, "the relaxed defect, in r²SCAN": {"nearest atoms' distances from it, Å (and those of their sites in the perfect crystal)": ["8 Al at 2.74 (2.58)", "6 Ru at 2.85 (2.98)"], "largest move of a host atom, Å": 0.15, "swelling of the crystal at a fixed number of sites, Å³, from the stress": 5.2, "Bader charge, e": 1.24, "host atoms' median Bader charges, e": {"Ru": -2.11, "Al": 2.12}}, "search": {"starts": 1}, "doubts": ["Some of these results are doubtful; see the notes after them."], "notes_on_the_results": {"doubts": ["The small cell's value is 16% lower, so the large one's may not have converged.", "In r²SCAN it lies 0.6 eV above two separate defects, Ti on the Al site and Al on the Ru site, so it's probably only metastable against parting into those."]}}, {"defect": "Ti on the Al site", "the added resistivity in the dilute limit, in µΩ·cm per at.%, as a mean over directions": {"r²SCAN": 2.99, "PBEsol": 3.02, "RPBE": 3.02, "LAK": 2.99}, "the methods' range, as % of their mean": 1, "that resistivity from the small cell, in r²SCAN": {"relaxed": 2.99, "with the host's atoms left on their sites": 2.9}, "the relaxed defect, in r²SCAN": {"nearest atoms' distances from it, Å (and those of their sites in the perfect crystal)": ["8 Ru at 2.61 (2.58)", "6 Al at 2.98 (2.98)"], "largest move of a host atom, Å": 0.02, "swelling of the crystal at a fixed number of sites, Å³, from the stress": 2.4, "Bader charge, e": 1.5, "host atoms' median Bader charges, e": {"Ru": -2.12, "Al": 2.12}}, "search": {"starts": 1}}], "where it sits": {"about": "Each place's energy over the lowest one's, in eV, with any host atom that it replaces returned to the crystal. Vibrations are left out, and this doesn't say how much dissolves. The energies depend on the host's chemical potentials, and are given at the two outer bounds, where one of its own point defects costs nothing. A compound that forms a second phase first can stop an eV or more short of either. A functional is left out if those defects lack it, or if in it they would form by themselves. A place that is lowest at both bounds is lowest at any composition, and otherwise these don't settle it.", "at the bound that is rich in Ru": {"on the Ru site": {"r²SCAN": 2.53, "PBEsol": 2.82, "RPBE": 2.57}, "on the Al site": {"r²SCAN": 0.0, "PBEsol": 0.0, "RPBE": 0.0}}, "at the bound that is rich in Al": {"on the Ru site": {"r²SCAN": 0.63, "PBEsol": 0.54, "RPBE": 0.49}, "on the Al site": {"r²SCAN": 0.0, "PBEsol": 0.0, "RPBE": 0.0}}, "halfway between those": {"on the Ru site": {"r²SCAN": 1.58, "PBEsol": 1.68, "RPBE": 1.53}, "on the Al site": {"r²SCAN": 0.0, "PBEsol": 0.0, "RPBE": 0.0}}}, "series": ["The resistivity of Ti in place of an atom in conductors for wiring", "The resistivity of foreign atoms on the Ru site of RuAl", "The resistivity of foreign atoms on the Al site of RuAl"], "structures, in r²SCAN": {"crystal": {"primitive vectors, Å": [[2.9836, 0.0, 0.0], [0.0, 2.9836, 0.0], [0.0, 0.0, 2.9836]], "atoms, Å": ["Ru 0 0 0", "Al 1.4918 1.4918 1.4918"], "supercell, in primitive vectors": [[3, 3, 3], [-3, 3, -3], [-3, -3, 3]]}, "Ti on the Ru site": {"place in the crystal, Å": [0.0, 0.0, 0.0], "nearest atoms, from there": ["Ti 0 0 0", "Al 1.58 -1.58 -1.58", "Al -1.58 1.58 1.58", "Al 1.58 1.58 1.58", "Al 1.58 1.58 -1.58", "Al 1.58 -1.58 1.58", "Al -1.58 -1.58 -1.58", "Al -1.58 -1.58 1.58", "Al -1.58 1.58 -1.58", "Ru 2.854 0 0", "Ru -2.854 0 0", "Ru 0 0 2.854", "Ru 0 0 -2.854", "Ru 0 2.854 0", "Ru 0 -2.854 0", "Ru 0 2.995 -2.995", "Ru 0 -2.995 2.995", "Ru 0 -2.995 -2.995", "Ru 2.995 2.995 0", "Ru 2.995 -2.995 0", "Ru 2.995 0 2.995", "Ru 2.995 0 -2.995", "Ru -2.995 0 2.995", "Ru -2.995 2.995 0", "Ru 0 2.995 2.995", "Ru -2.995 -2.995 0", "Ru -2.995 0 -2.995"]}, "Ti on the Al site": {"place in the crystal, Å": [1.492, 1.492, 1.492], "nearest atoms, from there": ["Ti 0 0 0", "Ru 1.505 -1.505 -1.505", "Ru 1.505 1.505 -1.505", "Ru 1.505 -1.505 1.505", "Ru -1.505 -1.505 -1.505", "Ru -1.505 -1.505 1.505", "Ru -1.505 1.505 -1.505", "Ru -1.505 1.505 1.505", "Ru 1.505 1.505 1.505", "Al 2.981 0 0", "Al -2.981 0 0", "Al 0 0 2.981", "Al 0 0 -2.981", "Al 0 2.981 0", "Al 0 -2.981 0", "Al 0 2.991 -2.991", "Al 0 -2.991 2.991", "Al 0 -2.991 -2.991", "Al 2.991 2.991 0", "Al 2.991 -2.991 0", "Al 2.991 0 2.991", "Al 2.991 0 -2.991", "Al -2.991 0 2.991", "Al -2.991 2.991 0", "Al 0 2.991 2.991", "Al -2.991 -2.991 0", "Al -2.991 0 -2.991"]}}, "run_times": ["r²SCAN relaxation of the perfect crystal in our DFT code (2 atoms): 7 s on 8 vCPUs (AMD EPYC).", "r²SCAN relaxations from several starts, without symmetry, in our DFT code, 2 runs (64 atoms): 418 to 492 s each on 16 vCPUs (AMD EPYC).", "r²SCAN search for lower electronic states in our DFT code, 2 runs (64 atoms): 246 to 255 s each on 16 vCPUs (AMD EPYC).", "PBEsol stresses of the perfect crystal, for its volume, in our DFT code (2 atoms): 9 s on 8 vCPUs (AMD EPYC).", "PBEsol search for lower electronic states in our DFT code, 2 runs (64 atoms): 90 to 92 s each on 16 vCPUs (AMD EPYC).", "RPBE stresses of the perfect crystal, for its volume, in our DFT code (2 atoms): 11 s on 8 vCPUs (AMD EPYC).", "RPBE search for lower electronic states in our DFT code, 2 runs (64 atoms): 92 to 121 s each on 16 vCPUs (AMD EPYC).", "r²SCAN relaxation in our DFT code, 2 runs (216 atoms): 95 to 148 s each on 16 vCPUs (AMD EPYC).", "r²SCAN residual resistivity in our DFT code, 6 runs (64 to 216 atoms): 31 to 409 s each on 16 vCPUs (AMD EPYC, Intel Xeon).", "PBEsol residual resistivity in our DFT code, 2 runs (216 atoms): 188 to 301 s each on 16 vCPUs (AMD EPYC, Intel Xeon).", "RPBE residual resistivity in our DFT code, 2 runs (216 atoms): 202 to 215 s each on 16 vCPUs (AMD EPYC).", "LAK stresses of the perfect crystal, for its volume, in our DFT code (2 atoms): 10 s on 8 vCPUs (AMD EPYC).", "LAK residual resistivity in our DFT code, 2 runs (216 atoms): 362 to 376 s each on 16 vCPUs (AMD EPYC).", "r²SCAN single point on the perfect supercell in our DFT code, 2 runs (64 to 216 atoms): 7 to 30 s each on 16 vCPUs (AMD EPYC).", "PBEsol single point on the perfect supercell in our DFT code (216 atoms): 22 s on 16 vCPUs (AMD EPYC).", "RPBE single point on the perfect supercell in our DFT code (216 atoms): 27 s on 16 vCPUs (AMD EPYC).", "r²SCAN stresses of the perfect crystal, for its volume, in our DFT code (2 atoms): 10 s on 8 vCPUs (AMD EPYC)."]}